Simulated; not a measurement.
{"step": "Ni(iPr-amd)* → Ni(CH3CH(CH3)NC(CH2)NCH(CH3)CH3)* + H*", "abbreviations": {"iPr-amd": "N,N'-diisopropylacetamidinate, C8H17N2"}, "face": "NiSi₂(111)", "about": "Part of a network of reactions for the thermal atomic layer deposition of NiSi2 on itself. The slab was cut from the crystal at rev-vdW-DF2's lattice (a = 5.437 Å), and is 10.9 Å thick, with its lowest 50% of atoms held and Si outermost. In rev-vdW-DF2 it had the lowest surface energy of 18 endings of 9 low-index faces that aren't polar, each in its smallest cell, at chemical potentials midway between those of the film's equilibria with its two neighbouring solids. In rev-vdW-DF2's tests of this slab with Cl, CO and an adatom, a finer k-mesh than the energies' moved an energy of adsorption by up to 0.02 eV (2.5%), a wider cell (where the site was the same) by 0.009 eV (1.1%), and more held layers by 0.01 eV (1.2%), where the percentages are of those energies' mean size.", "method": "Plane-wave PAW DFT in our DFT code. rev-vdW-DF2 made the structures and vibrations, from starts that learned potentials proposed, and r²SCAN+rVV10, optB88-vdW and RPBE are single points on those structures. optB88-vdW is close kin to rev-vdW-DF2, so their agreement shows little, and RPBE has no dispersion, so it binds large fragments too weakly. A star marks what is adsorbed. Each fragment is alone in its cell on a clean face, where a film that grows is crowded and rough. Energies are electronic, with no zero-point energy unless they say so. The slab is Ni48Si96, with its lowest 72 atoms held, in a cell of 1.54 nm² by 30 Å, with a dipole correction. Its k-mesh is 2×2 shifted for structures and 2×2 shifted for energies, which are extrapolated from a Gaussian smearing of 0.2 eV. Each energy had a search for lower electronic states. rev-vdW-DF2's also tested for a magnet, and the other methods have spin only where it found one. Wavenumbers are with the slab held still, so by the reduced mass the stretch of a bond to one of its atoms is too low, by up to about half where that atom is much the lighter. Reactants and products are each at their lowest found, and apart, from runs that aren't among those timed here. Atoms count as bonded within 1.22 times the sum of their covalent radii plus 0.1 Å, and hollows of different stacking aren't told apart.", "search": "The learned potential PET-MAD began 18 scans and 40 guesses with the bonds half made, and refined the lowest, which it also tried at 24 other places. Another learned potential climbed from 32 copies of the lowest tops. DFT tried 3 of the lowest paths, and a lower one may exist. Moves between sites and conformers are taken to be faster than the step. One calculator jumped between all these structures, which is the likely cause of any warning on its trajectory's energy.", "known_errors": ["Against 15 barriers of small molecules on Ru, Rh, Ir and NiAl, derived from measurements (three are those of functionals that match molecular beams, one of them RPBE), the mean absolute error was 0.41 eV (46% of the mean size) in rev-vdW-DF2, 0.50 (55%) in r²SCAN+rVV10, 0.35 (39%) in optB88-vdW and 0.16 (18%) in RPBE. On average rev-vdW-DF2 put the 7 from the gas 0.56 eV (77%) too low, the 5 splittings on the surface 0.29 eV (31%) too low and the 3 recombinations 0.28 eV (22%) too high. In rev-vdW-DF2, 29 differences between them of over 0.2 eV (0.87 on average) were 58% off, and 86% had the right sign. So rev-vdW-DF2 missed our pass mark (0.2 eV and 25%, with differences under 50% off and 85% right in sign). RPBE met it. Trends between faces are barely tested. No measured case had a halogen, a precursor or a large ligand, or was on Mo or a silicide.", "In all 26 whole reactions that were checked against tabulated enthalpies (of metal halides, carbonyls and RuO₄), all four methods put the way from the gaseous precursor to the film too far uphill, by a mean 1.6 to 1.9 eV a molecule (47% to 57% of the mean size). Their spread doesn't show this error, and how it's shared among the steps is unknown.", "A random 162 steps were searched again on PET-MAD alone, about three times as hard and from another seed. In rev-vdW-DF2 its top was over 0.1 eV lower (about 14% of a typical barrier) in 24, and that much higher in 11. Only 10 of the lower ones were converged saddles that lead to the products, and those were at most 0.5 eV lower.", "As a test of the program alone, VASP made r²SCAN+rVV10 single points on the same structures for 1099 steps of smaller fragments without spin. Its barriers differed from our DFT code's by a mean 0.004 eV (0.6% of their mean size), and by at most 0.03."], "outcome": "The top is a saddle that was converged on DFT's forces, with a negative curvature along its mode. DFT relaxations from its two sides gave the structures before and after it. Those could stop at 0.05 eV/Å, so either may be a shelf and no true minimum.", "top_above_the_reactants_eV": {"rev-vdW-DF2": 1.5, "r²SCAN+rVV10": 1.55, "optB88-vdW": 1.48, "RPBE": 1.7, "range": "0.22 eV, 14% of their mean size (0.07 eV without RPBE)"}, "reaction_energy_eV": {"rev-vdW-DF2": 0.78, "r²SCAN+rVV10": 0.73, "optB88-vdW": 0.76, "RPBE": 0.97, "range": "0.24 eV, 30% of their mean size (0.05 eV without RPBE)", "signs": "agree"}, "rates": {"about": "By transition-state theory, at kT/h over the highest in free energy of the top and the two sides, with no tunnelling, diffusion or count of equivalent paths. Where two fragments meet, a constant is per site, and is to be multiplied by both coverages. The adsorbate's atoms vibrate harmonically on a rigid slab, with imaginary modes and those under 50 cm⁻¹ raised to that, which understates the entropy of what is loosely bound.", "°C": [200, 300, 400], "forward": {"rev-vdW-DF2_zero_point_change_to_the_top_eV": -0.22, "rev-vdW-DF2_prefactor_over_the_top_at_300_°C_per_s": "1.8e+12", "log10_rate_constant_per_s": {"rev-vdW-DF2": [-1.4, 1.0, 2.8], "r²SCAN+rVV10": [-2.0, 0.6, 2.4], "optB88-vdW": [-1.2, 1.2, 2.9], "RPBE": [-3.6, -0.7, 1.2], "range": [2.4, 1.9, 1.7], "range_without_RPBE": [0.8, 0.6, 0.5]}}, "backward": {"rev-vdW-DF2_zero_point_change_to_the_top_eV": -0.06, "rev-vdW-DF2_prefactor_over_the_top_at_300_°C_per_s": "5.6e+12", "log10_rate_constant_per_s": {"rev-vdW-DF2": [5.7, 7.0, 7.9], "r²SCAN+rVV10": [4.6, 6.0, 7.1], "optB88-vdW": [5.6, 6.9, 7.8], "RPBE": [5.6, 6.9, 7.8], "range": [1.1, 1.0, 0.8], "range_without_RPBE": [1.1, 1.0, 0.8]}}}, "in_rev-vdW-DF2": {"apart": {"Ni(iPr-amd)*": "Ni to 3 Ni and 4 Si; N to 1 Si", "Ni(CH3CH(CH3)NC(CH2)NCH(CH3)CH3)*": "Ni to 3 Ni and 4 Si; C to 1 Si; N to 1 Si", "H*": "H to 1 Si"}, "along_the_path": {"before": {"eV_against_the_top_on_the_structures_mesh": -1.44, "parting_C2–H4_Å": 1.1, "bonded": "Ni to 3 Ni and 4 Si; N to 1 Si"}, "top": {"eV_against_the_top_on_the_structures_mesh": 0.0, "parting_C2–H4_Å": 1.85, "bonded": "Ni to 3 Ni and 4 Si; H to 1 Si; N to 1 Si"}, "after": {"eV_against_the_top_on_the_structures_mesh": -0.11, "parting_C2–H4_Å": 2.98, "bonded": "Ni to 3 Ni and 4 Si; H to 1 Si; N to 1 Si"}}, "at_the_top": {"bonds_to_the_slab_Å": {"Ni1–Si(s)": [2.28, 2.29, 2.3, 2.43], "Ni1–Ni(s)": [2.59, 2.67, 2.67], "H4–Si(s)": [1.62], "N18–Si(s)": [1.75]}, "own_bonds_Å": {"C2–C6": 1.4, "Ni1–N7": 1.94, "C6–N7": 1.35, "N7–C8": 1.48, "C8–C10": 1.53, "C8–C14": 1.53, "C6–N18": 1.43, "N18–C19": 1.49, "C19–C21": 1.53, "C19–C25": 1.53}, "bader_charge_e": -1.37, "bader_charges_e": {"Ni1": -0.02, "C2": -0.08, "C6": 0.79, "N7": -1.03, "C8": 0.34, "C10": 0.03, "C14": 0.01, "N18": -1.42, "C19": 0.34, "C21": 0.02, "C25": 0.02}, "work_function_eV": {"clean": 4.74, "with_it": 4.24}, "d_band_centre_of_the_bonded_atoms_when_clean_eV": -2.66, "largest_move_of_a_slab_atom_Å": 0.2, "wavenumbers_cm-1": "379i 46 53 72 83 102 117 130 151 178 190 204 210 235 245 259 265 270 319 352 363 385 417 440 474 490 563 598 649 690 752 829 833 845 894 898 907 915 918 941 979 1029 1086 1099 1110 1123 1147 1157 1162 1263 1281 1299 1325 1338 1341 1351 1360 1361 1384 1423 1425 1427 1433 1439 1440 1450 1452 1488 2864 2902 2925 2932 2939 2940 2985 2998 3002 3005 3010 3011 3012 3018 3079 3167", "structure_Å": "Ni1 0.00 0.00 0.68; C2 3.04 -0.70 3.17; H3 3.21 0.20 3.75; H4 3.93 -0.22 1.62; H5 3.75 -1.51 3.30; C6 1.81 -0.96 2.56; N7 0.76 -0.11 2.46; C8 0.67 0.98 3.45; H9 1.08 0.57 4.39; C10 -0.80 1.32 3.68; H11 -1.37 0.42 3.95; H12 -1.25 1.74 2.77; H13 -0.90 2.06 4.49; C14 1.46 2.26 3.12; H15 1.55 2.88 4.03; H16 0.94 2.87 2.37; H17 2.47 2.05 2.75; N18 1.68 -2.20 1.86; C19 1.33 -3.39 2.67; H20 1.08 -4.17 1.93; C21 2.49 -3.93 3.50; H22 3.38 -4.07 2.88; H23 2.74 -3.26 4.34; H24 2.21 -4.91 3.93; C25 0.08 -3.15 3.53; H26 0.28 -2.42 4.32; H27 -0.75 -2.77 2.91; H28 -0.24 -4.09 4.00; Si(s) -0.01 -0.11 -1.61; Ni(s) -1.12 1.82 -0.78; Ni(s) -1.07 -2.02 -0.70; Ni(s) 2.19 -0.11 -0.85; Si(s) 1.20 -2.05 0.18; Si(s) -2.23 -0.10 0.12; Si(s) 1.11 1.84 -0.07; Si(s) 4.38 -0.12 0.07"}}, "notes": ["Whatever has over nine atoms other than H is in a wider cell than the rest. Each energy is taken against its own cell's clean slab."], "run_times": ["a search for a fragment's poses with the learned potential PET-MAD (172 atoms): 1,687 s on 16 vCPUs (AMD EPYC).", "a search for a step's saddles with the learned potential PET-MAD (172 atoms): 1,274 s on 16 vCPUs (AMD EPYC).", "rev-vdW-DF2 search for a saddle and its ends in our DFT code, with the learned potential PET-MAD choosing the steps (172 atoms): 2,634 s on 16 vCPUs (AMD EPYC).", "rev-vdW-DF2 relaxation of a slab in our DFT code (144 atoms): 56 s on 16 vCPUs (AMD EPYC).", "rev-vdW-DF2 single point on a slab in our DFT code, with a search for lower electronic states, 3 runs (144 to 172 atoms): 43 to 588 s each on 16 vCPUs (AMD EPYC).", "r²SCAN+rVV10 single point on a slab in our DFT code, with a search for lower electronic states, 2 runs (144 to 172 atoms): 229 to 378 s each on 16 vCPUs (AMD EPYC, Intel Xeon).", "optB88-vdW single point on a slab in our DFT code, with a search for lower electronic states, 2 runs (144 to 172 atoms): 49 to 80 s each on 16 vCPUs (AMD EPYC).", "RPBE single point on a slab in our DFT code, with a search for lower electronic states, 2 runs (144 to 172 atoms): 35 to 72 s each on 16 vCPUs (AMD EPYC).", "searches for saddles and their ends with a learned potential, and not DFT (172 atoms): 24 s on one shared H100.", "rev-vdW-DF2 force constants of an adsorbate by finite differences in our DFT code, 5 runs (172 atoms): 1,231 to 2,074 s each on 16 vCPUs (AMD EPYC, Intel Xeon)."]}